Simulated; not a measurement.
{"material": "LaPt₅ on AlGaAs₂(110)", "family": "metallic compounds on III–V and II–VI semiconductors", "design": {"semiconductor": "AlGaAs2", "face": "(110)", "contact": "LaPt5"}, "name": "LaPt₅ on AlGaAs₂(110)", "semiconductor": "AlGaAs2", "semiconductor_face": "(110)", "contact": "LaPt5", "contact_structure": "relaxed from COD 1523073", "contact_space_group": "P6/mmm", "spin": "none, so any magnetic order is left out", "terminating_element": null, "segregated_element": null, "method": "Periodic cells of alternating semiconductor and contact, each with two interfaces and its own orientation of the contact, which takes the strain. The learned potential PET-MAD chose each cell's endings and arrangement. Our DFT code then relaxed all but the semiconductor's middle in r²SCAN (PAW, 480 eV). A barrier joins r²SCAN's Fermi level to the bulk's HSE06 band edges through the electrostatic potential in that middle, with spin–orbit coupling in the valence edge. It and the interface energy are means of the cell's two interfaces. The interface energy is against the bulk semiconductor and the strained contact, whose strain energy is the learned potential's, at the chemical potentials given, which are in the middle of any range that is left free, and against the pure element for any added atoms. That with no reservoir has each cell at the potentials that favour it least, of those that the two crystals allow with the difference between the two mixed elements held as given. A relaxation has settled once its forces are under 0.12 eV/Å and the next step promises under 0.03 eV, or once they are under 0.35 eV/Å and two steps have gained under 0.03 eV.", "check_against_measurements": {"summary": "This method failed its comparison with measurements on such contacts. Against 47 published barriers of cleanly laid contacts on III–V crystals, nearly all pure metals and two on an antimony-covered face, it was 0.30 eV off (root mean square), and 0.19 eV too low on average. The difference between two contacts on one crystal was 0.22 eV off, which is worse than the 0.17 eV of predicting none, though the difference between two semiconductors under one metal did beat that. These compounds, the ordered alloys and interface energies are unchecked. So these values are this method's, and aren't known to be a real contact's.", "properties": {}}, "notes": ["arsenic's chemical potential is against its layers as r²SCAN relaxed them, which lie much further apart than in grey arsenic", "every interface is clean and at 0 K; the search lets the outer 3 to 4 Å of each crystal mix, which for a reactive metal can take up most or all of the contact, as that may be only 11 Å thick", "the search is short and can miss the lowest arrangement, and the barriers have no image lowering or band bending", "the k-mesh is shifted to leave out the zone's centre, so states at a band's very edge aren't sampled; a negative barrier means that the Fermi level lies in the band, and its size is rough", "VASP supplied the band edges' small steps from the k-mesh to the true extrema, and the spin–orbit shift", "the two mixed elements' chemical potentials differ as the energies of formation of AlAs and GaAs do, or as nearly as the contact allows", "AlGaAs₂ is an ordered crystal, which stands for the alloy with equal parts", "a parent compound's calculated gap is 0.2 to 0.4 eV too narrow, so this crystal's is probably narrower than the real alloy's"], "caution": "Some of these results are doubtful; see the notes after them.", "electron_barrier_eV": 1.08, "hole_barrier_eV": 0.66, "hse06_band_gap_eV": 1.74, "interface_energy_J_per_m2": 0.41, "interface_energy_with_no_reservoir_J_per_m2": 0.77, "values_are": "means over the cells", "cells_without_a_result": 0, "barrier_standard_error_eV": 0.1, "barrier_standard_error_is": "from the 0.14 eV by which such a contact's cells usually scatter", "chemical_potentials_against_the_elements_eV": {"Al": -0.79, "Ga": -0.45, "As": -0.45, "La": -2.51, "Pt": -0.5}, "cells": [{"contact_face": "(10-10)", "contact_strains_percent": [0.4, -5.0], "area_angstrom2": 91.0, "formula": "Al28As56Ga28La12Pt58", "electron_barrier_eV": 1.13, "hole_barrier_eV": 0.61, "interface_energy_J_per_m2": 0.42, "rough_electron_barriers_at_the_semiconductors_upper_and_lower_faces_from_the_field_in_its_middle_eV": [0.95, 1.31], "k_mesh": [4, 2, 1], "largest_force_eV_per_angstrom": 0.076, "relaxation_settled": true, "thickest_mixed_layer_angstrom": 1.2, "contact_atoms": 70, "contact_atoms_over_3.6_angstrom_from_the_semiconductors": 39, "structure_from_the_learned_potential": {"lattice_angstrom": [[4.015, 5.667, 0.0], [-12.044, 5.667, 0.0], [-4.07, -0.641, 41.966]], "species": ["Pt", "Pt", "Pt", "Pt", "La", "La", "La", "La", "Pt", "Pt", "Pt", "Pt", "As", "As", "As", "As", "Ga", "Pt", "Pt", "Pt", "Pt", "Pt", "Pt", "Ga", "Ga", "Ga", "Al", "Al", "Al", "As", "Al", "As", "As", "As", "As", "As", "As", "As", "Ga", "Ga", "Ga", "Ga", "Al", "Al", "Al", "Al", "As", "As", "As", "As", "Ga", "As", "Ga", "As", "Ga", "As", "Ga", "As", "Al", "Al", "Al", "Al", "As", "As", "As", "As", "Ga", "As", "Ga", "As", "Ga", "As", "Ga", "As", "Al", "Al", "Al", "Al", "As", "As", "As", "As", "Ga", "As", "Ga", "As", "Ga", "As", "Ga", "As", "Al", "Al", "Al", "Al", "As", "As", "As", "As", "Ga", "As", "Ga", "As", "Ga", "As", "Ga", "As", "As", "As", "As", "As", "Al", "Al", "Al", "Al", "Ga", "Ga", "Ga", "As", "Ga", "As", "As", "As", "As", "As", "As", "Al", "Pt", "As", "Al", "Al", "Pt", "Al", "Pt", "Pt", "Pt", "Pt", "Pt", "Pt", "Pt", "Pt", "Pt", "Pt", "La", "La", "La", "La", "Pt", "Pt", "Pt", "Pt", "Pt", "Pt", "Pt", "Pt", "Pt", "Pt", "Pt", "Pt", "Pt", "Pt", "Pt", "Pt", "La", "La", "La", "La", "Pt", "Pt", "Pt", "Pt", "Pt", "Pt", "Pt", "Pt", "Pt", "Pt", "Pt", "Pt", "Pt", "Pt", "Pt", "Pt"], "cartesian_positions_angstrom": [[0.341, 3.286, -18.748], [-5.692, 6.071, -18.579], [-0.753, 7.427, -18.585], [-6.644, 10.408, -18.474], [-2.253, 2.624, -17.311], [-9.187, 9.874, -17.211], [-3.202, 6.608, -17.115], [-8.209, 5.578, -17.072], [-5.304, 3.86, -17.077], [-6.116, 8.252, -16.892], [-0.055, 5.359, -16.968], [0.658, 1.289, -16.946], [0.422, 3.38, -15.485], [-4.423, 8.756, -15.032], [-7.72, 8.499, -14.957], [-5.506, 4.594, -14.883], [0.568, 6.589, -14.733], [-9.989, 7.335, -14.524], [-1.115, 1.707, -14.512], [-3.402, 3.394, -14.459], [-2.002, 7.85, -14.404], [-1.137, 4.992, -14.34], [-5.986, 6.933, -14.232], [-7.648, 11.16, -13.97], [-8.283, 5.719, -13.688], [-3.465, 5.973, -13.523], [-1.921, 2.753, -12.311], [-10.04, 8.46, -12.292], [-6.023, 8.281, -12.124], [-0.02, 4.284, -12.148], [-2.013, 8.606, -12.065], [-7.965, 9.815, -11.94], [-8.124, 4.183, -11.817], [-3.921, 4.22, -11.787], [-1.994, 1.401, -10.173], [-10.056, 7.142, -10.118], [-1.979, 7.114, -10.073], [-6.036, 7.031, -10.001], [0.014, 5.654, -10.105], [-8.019, 11.336, -10.028], [-8.088, 5.681, -9.92], [-3.979, 5.72, -9.863], [-1.979, 2.78, -8.105], [-10.052, 8.504, -8.063], [-6.041, 8.497, -8.031], [-1.997, 8.495, -8.041], [-0.01, 4.252, -8.056], [-8.035, 9.912, -8.017], [-8.039, 4.218, -7.974], [-3.985, 4.201, -7.968], [-8.029, 5.667, -6.022], [-6.022, 7.089, -6.022], [-4.015, 5.667, -6.022], [-2.007, 7.089, -6.022], [4.015, 5.667, -6.022], [-10.037, 7.089, -6.022], [0.0, 5.667, -6.022], [-2.007, 1.422, -6.022], [-6.022, 8.5, -4.015], [-6.022, 2.833, -4.015], [2.007, 2.833, -4.015], [-2.007, 2.833, -4.015], [-8.029, 4.245, -4.015], [-4.015, 4.245, -4.015], [-8.029, 9.911, -4.015], [0.0, 4.245, -4.015], [-8.029, 5.667, -2.007], [-6.022, 7.089, -2.007], [-4.015, 5.667, -2.007], [-2.007, 7.089, -2.007], [4.015, 5.667, -2.007], [-10.037, 7.089, -2.007], [0.0, 5.667, -2.007], [-2.007, 1.422, -2.007], [-6.022, 8.5, 0.0], [-6.022, 2.833, 0.0], [-10.037, 8.5, 0.0], [-2.007, 2.833, 0.0], [-8.029, 4.245, 0.0], [-4.015, 4.245, 0.0], [-8.029, 9.911, 0.0], [0.0, 4.245, 0.0], [-8.029, 5.667, 2.007], [-6.022, 7.089, 2.007], [-4.015, 5.667, 2.007], [-2.007, 7.089, 2.007], [4.015, 5.667, 2.007], [-10.037, 7.089, 2.007], [0.0, 5.667, 2.007], [-2.007, 1.422, 2.007], [-6.022, 8.5, 4.015], [-6.022, 2.833, 4.015], [-10.037, 8.5, 4.015], [-2.007, 2.833, 4.015], [-8.029, 4.245, 4.015], [-4.015, 4.245, 4.015], [-8.029, 9.911, 4.015], [0.0, 4.245, 4.015], [-8.029, 5.667, 6.022], [-6.022, 7.089, 6.022], [-4.015, 5.667, 6.022], [-2.007, 7.089, 6.022], [4.015, 5.667, 6.022], [-10.037, 7.089, 6.022], [0.0, 5.667, 6.022], [-2.007, 1.422, 6.022], [-0.062, 4.094, 7.892], [-8.019, 9.914, 8.018], [-7.983, 4.277, 8.029], [-4.031, 4.272, 8.1], [-5.988, 8.567, 8.01], [-1.984, 8.526, 7.999], [-10.027, 8.496, 8.038], [-2.105, 2.753, 8.098], [-7.952, 5.988, 9.744], [-0.039, 5.51, 9.815], [-8.007, 11.41, 9.96], [-1.959, 7.045, 9.934], [-4.013, 5.734, 10.139], [-10.023, 7.231, 10.122], [-5.933, 7.361, 10.15], [-2.117, 1.299, 10.129], [-0.212, 3.799, 11.786], [-8.063, 10.295, 12.199], [-7.635, 5.822, 12.209], [-2.13, 7.667, 12.284], [-6.658, 8.194, 12.512], [-3.2, 4.796, 12.527], [-9.3, 7.777, 12.662], [1.774, 6.762, 12.69], [0.13, 1.724, 12.999], [-4.306, 9.156, 13.138], [-0.879, 5.693, 13.144], [-6.011, 4.319, 13.17], [1.692, 4.303, 13.23], [-9.97, 5.354, 13.346], [-4.415, 6.743, 13.399], [-3.963, 2.611, 13.587], [-10.123, 7.601, 15.122], [-5.427, 8.861, 15.243], [0.892, 6.213, 15.181], [-4.262, 4.773, 15.275], [-1.185, 3.374, 15.222], [-7.251, 6.256, 15.348], [-8.228, 10.464, 15.445], [-2.298, 7.557, 15.547], [-4.812, 6.844, 16.928], [-9.721, 5.445, 16.784], [1.246, 4.02, 16.749], [-3.693, 2.634, 16.797], [-0.452, 5.825, 17.666], [-5.478, 4.358, 17.724], [-6.491, 8.679, 17.815], [0.562, 1.532, 17.658], [-2.972, 5.098, 17.684], [-3.984, 9.33, 17.652], [-8.997, 7.957, 17.62], [2.06, 6.511, 17.638], [-2.246, 7.557, 18.596], [-7.286, 6.158, 18.507], [-8.298, 10.412, 18.584], [-1.184, 3.317, 18.454], [-3.69, 2.622, 20.032], [-4.805, 6.865, 20.122], [-9.796, 5.466, 20.087], [1.268, 4.034, 20.117], [-1.701, 5.397, 20.082], [-6.787, 4.054, 20.087], [-7.872, 8.252, 20.133], [-0.715, 1.22, 20.13], [-2.217, 7.562, 21.581], [-7.327, 6.132, 21.715], [-8.251, 10.424, 21.723], [-1.209, 3.321, 21.702], [2.055, 6.518, 22.601], [-2.995, 5.117, 22.483], [-4.008, 9.289, 22.496], [-9.007, 7.945, 22.63], [-0.457, 5.808, 22.506], [-5.517, 4.373, 22.487], [-6.505, 8.606, 22.457], [0.526, 1.587, 22.669]]}, "structure_relaxed_in_r2scan": {"lattice_angstrom": [[4.015, 5.667, 0.0], [-12.044, 5.667, 0.0], [-4.114, -0.663, 41.973]], "species": ["Pt", "Pt", "Pt", "Pt", "La", "La", "La", "La", "Pt", "Pt", "Pt", "Pt", "As", "As", "As", "As", "Ga", "Pt", "Pt", "Pt", "Pt", "Pt", "Pt", "Ga", "Ga", "Ga", "Al", "Al", "Al", "As", "Al", "As", "As", "As", "As", "As", "As", "As", "Ga", "Ga", "Ga", "Ga", "Al", "Al", "Al", "Al", "As", "As", "As", "As", "Ga", "As", "Ga", "As", "Ga", "As", "Ga", "As", "Al", "Al", "Al", "Al", "As", "As", "As", "As", "Ga", "As", "Ga", "As", "Ga", "As", "Ga", "As", "Al", "Al", "Al", "Al", "As", "As", "As", "As", "Ga", "As", "Ga", "As", "Ga", "As", "Ga", "As", "Al", "Al", "Al", "Al", "As", "As", "As", "As", "Ga", "As", "Ga", "As", "Ga", "As", "Ga", "As", "As", "As", "As", "As", "Al", "Al", "Al", "Al", "Ga", "Ga", "Ga", "As", "Ga", "As", "As", "As", "As", "As", "As", "Al", "Pt", "As", "Al", "Al", "Pt", "Al", "Pt", "Pt", "Pt", "Pt", "Pt", "Pt", "Pt", "Pt", "Pt", "Pt", "La", "La", "La", "La", "Pt", "Pt", "Pt", "Pt", "Pt", "Pt", "Pt", "Pt", "Pt", "Pt", "Pt", "Pt", "Pt", "Pt", "Pt", "Pt", "La", "La", "La", "La", "Pt", "Pt", "Pt", "Pt", "Pt", "Pt", "Pt", "Pt", "Pt", "Pt", "Pt", "Pt", "Pt", "Pt", "Pt", "Pt"], "cartesian_positions_angstrom": [[0.383, 3.306, -18.754], [-5.654, 6.084, -18.598], [-0.732, 7.439, -18.582], [-6.616, 10.419, -18.506], [-2.192, 2.595, -17.349], [-9.135, 9.905, -17.215], [-3.159, 6.578, -17.105], [-8.18, 5.569, -17.079], [-5.183, 3.913, -17.082], [-6.12, 8.233, -16.96], [0.004, 5.354, -16.99], [0.691, 1.299, -16.97], [0.451, 3.364, -15.471], [-4.443, 8.674, -15.069], [-7.72, 8.395, -15.035], [-5.627, 4.512, -14.871], [0.542, 6.569, -14.734], [-10.024, 7.284, -14.495], [-1.154, 1.74, -14.477], [-3.443, 3.399, -14.681], [-1.975, 7.766, -14.306], [-1.165, 4.936, -14.381], [-5.999, 6.853, -14.233], [-7.7, 11.174, -13.924], [-8.34, 5.693, -13.656], [-3.5, 5.893, -13.586], [-1.929, 2.794, -12.295], [-10.06, 8.443, -12.297], [-6.02, 8.258, -12.145], [0.001, 4.301, -12.157], [-2.013, 8.621, -12.02], [-7.971, 9.792, -11.942], [-8.137, 4.175, -11.787], [-3.92, 4.235, -11.792], [-1.995, 1.414, -10.169], [-10.067, 7.153, -10.11], [-1.978, 7.119, -10.05], [-6.035, 7.032, -10.003], [0.011, 5.664, -10.108], [-8.02, 11.336, -10.034], [-8.097, 5.698, -9.905], [-3.978, 5.714, -9.854], [-1.975, 2.787, -8.096], [-10.058, 8.511, -8.058], [-6.047, 8.5, -8.033], [-1.997, 8.512, -8.026], [-0.009, 4.267, -8.06], [-8.04, 9.922, -8.023], [-8.044, 4.226, -7.973], [-3.979, 4.209, -7.96], [-8.029, 5.667, -6.022], [-6.022, 7.089, -6.022], [-4.015, 5.667, -6.022], [-2.007, 7.089, -6.022], [4.015, 5.667, -6.022], [-10.037, 7.089, -6.022], [0.0, 5.667, -6.022], [-2.007, 1.422, -6.022], [-6.022, 8.5, -4.015], [-6.022, 2.833, -4.015], [2.007, 2.833, -4.015], [-2.007, 2.833, -4.015], [-8.029, 4.245, -4.015], [-4.015, 4.245, -4.015], [-8.029, 9.911, -4.015], [0.0, 4.245, -4.015], [-8.029, 5.667, -2.007], [-6.022, 7.089, -2.007], [-4.015, 5.667, -2.007], [-2.007, 7.089, -2.007], [4.015, 5.667, -2.007], [-10.037, 7.089, -2.007], [0.0, 5.667, -2.007], [-2.007, 1.422, -2.007], [-6.022, 8.5, 0.0], [-6.022, 2.833, 0.0], [-10.037, 8.5, 0.0], [-2.007, 2.833, 0.0], [-8.029, 4.245, 0.0], [-4.015, 4.245, 0.0], [-8.029, 9.911, 0.0], [0.0, 4.245, 0.0], [-8.029, 5.667, 2.007], [-6.022, 7.089, 2.007], [-4.015, 5.667, 2.007], [-2.007, 7.089, 2.007], [4.015, 5.667, 2.007], [-10.037, 7.089, 2.007], [0.0, 5.667, 2.007], [-2.007, 1.422, 2.007], [-6.022, 8.5, 4.015], [-6.022, 2.833, 4.015], [-10.037, 8.5, 4.015], [-2.007, 2.833, 4.015], [-8.029, 4.245, 4.015], [-4.015, 4.245, 4.015], [-8.029, 9.911, 4.015], [0.0, 4.245, 4.015], [-8.029, 5.667, 6.022], [-6.022, 7.089, 6.022], [-4.015, 5.667, 6.022], [-2.007, 7.089, 6.022], [4.015, 5.667, 6.022], [-10.037, 7.089, 6.022], [0.0, 5.667, 6.022], [-2.007, 1.422, 6.022], [-0.07, 4.081, 7.883], [-8.013, 9.914, 8.014], [-7.994, 4.287, 8.042], [-4.038, 4.272, 8.097], [-5.983, 8.549, 8.016], [-1.997, 8.524, 8.007], [-10.023, 8.497, 8.037], [-2.12, 2.751, 8.083], [-7.95, 6.0, 9.782], [-0.049, 5.486, 9.802], [-7.991, 11.421, 9.941], [-1.97, 7.021, 9.944], [-4.034, 5.719, 10.146], [-10.028, 7.245, 10.13], [-5.924, 7.36, 10.155], [-2.131, 1.256, 10.067], [-0.156, 3.759, 11.878], [-8.035, 10.331, 12.202], [-7.652, 5.866, 12.27], [-2.144, 7.634, 12.294], [-6.689, 8.207, 12.566], [-3.208, 4.798, 12.58], [-9.308, 7.855, 12.73], [1.758, 6.888, 12.599], [0.164, 1.625, 12.94], [-4.334, 9.143, 13.092], [-0.848, 5.69, 13.128], [-6.037, 4.301, 13.115], [1.748, 4.483, 13.205], [-9.958, 5.354, 13.362], [-4.446, 6.74, 13.396], [-3.992, 2.61, 13.562], [-10.152, 7.586, 15.119], [-5.384, 8.86, 15.249], [0.916, 6.239, 15.17], [-4.264, 4.766, 15.262], [-1.195, 3.345, 15.227], [-7.242, 6.224, 15.4], [-8.2, 10.425, 15.478], [-2.299, 7.555, 15.549], [-4.796, 6.847, 16.93], [-9.724, 5.436, 16.814], [1.264, 4.016, 16.71], [-3.683, 2.633, 16.803], [-0.438, 5.8, 17.634], [-5.471, 4.37, 17.707], [-6.477, 8.673, 17.821], [0.572, 1.538, 17.665], [-2.963, 5.101, 17.667], [-3.967, 9.328, 17.635], [-8.985, 7.953, 17.608], [2.069, 6.503, 17.638], [-2.208, 7.56, 18.561], [-7.272, 6.162, 18.524], [-8.281, 10.413, 18.587], [-1.19, 3.311, 18.441], [-3.691, 2.627, 20.04], [-4.774, 6.856, 20.13], [-9.786, 5.454, 20.117], [1.263, 4.021, 20.098], [-1.696, 5.401, 20.061], [-6.789, 4.041, 20.071], [-7.875, 8.245, 20.135], [-0.738, 1.214, 20.126], [-2.218, 7.56, 21.576], [-7.302, 6.133, 21.706], [-8.289, 10.408, 21.713], [-1.211, 3.323, 21.699], [2.077, 6.527, 22.643], [-2.982, 5.13, 22.482], [-3.997, 9.284, 22.495], [-8.991, 7.938, 22.628], [-0.437, 5.81, 22.466], [-5.498, 4.371, 22.45], [-6.502, 8.621, 22.468], [0.547, 1.572, 22.576]]}}, {"contact_face": "(10-11)", "contact_strains_percent": [4.4, -6.4], "area_angstrom2": 68.3, "formula": "Al22As39Ga18La10Pt40", "electron_barrier_eV": 1.04, "hole_barrier_eV": 0.7, "interface_energy_J_per_m2": 0.39, "k_mesh": [6, 2, 1], "largest_force_eV_per_angstrom": 0.117, "relaxation_settled": true, "thickest_mixed_layer_angstrom": 2.6, "contact_atoms": 50, "contact_atoms_over_3.6_angstrom_from_the_semiconductors": 26, "structure_from_the_learned_potential": {"lattice_angstrom": [[0.0, 5.667, 0.0], [-12.044, 0.0, 0.0], [-2.194, -0.281, 39.827]], "species": ["Pt", "Pt", "Pt", "Pt", "La", "La", "Pt", "Pt", "Pt", "Pt", "As", "Pt", "Al", "Al", "Al", "Pt", "Pt", "As", "As", "La", "Pt", "As", "As", "As", "Ga", "Ga", "Ga", "Al", "Al", "Al", "As", "As", "As", "Ga", "As", "Ga", "As", "Ga", "As", "Al", "Al", "Al", "As", "As", "As", "Ga", "As", "Ga", "As", "Ga", "As", "Al", "Al", "Al", "As", "As", "As", "Ga", "As", "Ga", "As", "Ga", "As", "Al", "Al", "Al", "As", "As", "As", "Ga", "As", "Ga", "As", "Ga", "As", "As", "As", "As", "Al", "Al", "Al", "Ga", "Ga", "As", "Ga", "As", "As", "As", "As", "Pt", "As", "Al", "Al", "Al", "La", "Al", "Pt", "Pt", "Pt", "Pt", "Pt", "La", "La", "Pt", "Pt", "Pt", "Pt", "Pt", "Pt", "La", "La", "Pt", "Pt", "Pt", "Pt", "Pt", "Pt", "Pt", "Pt", "Pt", "Pt", "La", "La", "Pt", "Pt", "Pt", "Pt", "Pt", "Pt"], "cartesian_positions_angstrom": [[-5.379, 2.488, -16.841], [-11.415, 5.606, -16.745], [-7.912, 2.601, -16.186], [-1.93, 5.377, -16.205], [-0.624, 2.599, -15.259], [-6.779, 5.446, -15.259], [-9.866, 4.005, -15.07], [-3.855, 4.013, -14.994], [-3.791, 1.146, -14.948], [-9.771, 1.145, -14.879], [-5.704, 2.539, -14.384], [-12.047, 5.502, -14.098], [-8.226, 2.752, -13.588], [-2.32, 5.412, -13.558], [-10.015, 5.08, -12.858], [-10.538, 2.704, -12.48], [-4.513, 5.322, -12.511], [-6.964, 4.601, -12.194], [-0.518, 4.073, -12.052], [-3.751, 2.629, -12.008], [-8.514, 0.914, -11.883], [-10.313, 1.549, -10.303], [-5.998, 1.679, -10.078], [-2.006, 1.447, -9.982], [-4.077, 5.722, -10.078], [-0.149, 5.59, -10.085], [-7.507, 5.476, -9.919], [-10.078, 2.787, -8.118], [-2.011, 2.83, -8.013], [-5.996, 2.846, -7.978], [-4.016, 4.261, -8.069], [-12.04, 4.24, -8.033], [-8.049, 4.189, -7.985], [-8.029, 0.0, -6.022], [-10.037, 1.422, -6.022], [-4.015, 0.0, -6.022], [-6.022, 1.422, -6.022], [0.0, 0.0, -6.022], [-2.007, 1.422, -6.022], [-10.037, 2.833, -4.015], [-6.022, 2.833, -4.015], [-2.007, 2.833, -4.015], [-8.029, 4.245, -4.015], [-4.015, 4.245, -4.015], [0.0, 4.245, -4.015], [-8.029, 0.0, -2.007], [-10.037, 1.422, -2.007], [-4.015, 0.0, -2.007], [-6.022, 1.422, -2.007], [0.0, 0.0, -2.007], [-2.007, 1.422, -2.007], [-10.037, 2.833, 0.0], [-6.022, 2.833, 0.0], [-2.007, 2.833, 0.0], [-8.029, 4.245, 0.0], [-4.015, 4.245, 0.0], [0.0, 4.245, 0.0], [-8.029, 0.0, 2.007], [-10.037, 1.422, 2.007], [-4.015, 0.0, 2.007], [-6.022, 1.422, 2.007], [0.0, 0.0, 2.007], [-2.007, 1.422, 2.007], [-10.037, 2.833, 4.015], [-6.022, 2.833, 4.015], [-2.007, 2.833, 4.015], [-8.029, 4.245, 4.015], [-4.015, 4.245, 4.015], [0.0, 4.245, 4.015], [-8.029, 0.0, 6.022], [-10.037, 1.422, 6.022], [-4.015, 0.0, 6.022], [-6.022, 1.422, 6.022], [0.0, 0.0, 6.022], [-2.007, 1.422, 6.022], [-8.046, 4.155, 7.909], [-4.001, 4.222, 8.024], [-0.017, 4.268, 8.032], [-5.983, 2.813, 8.074], [-10.075, 2.829, 8.066], [-2.02, 2.818, 8.048], [-8.146, 5.68, 9.749], [-0.027, 5.831, 9.916], [-5.935, 1.099, 9.93], [-3.742, 5.4, 10.163], [-10.01, 1.555, 10.204], [-2.05, 1.591, 10.168], [-7.871, 4.165, 11.608], [-0.22, 4.629, 12.037], [-2.832, 4.645, 12.316], [-6.178, 1.612, 12.276], [-3.695, 2.427, 12.626], [-8.922, 2.185, 12.648], [-9.932, 4.924, 12.775], [-0.417, 1.868, 12.932], [-4.865, 5.213, 13.444], [-7.265, 5.37, 13.657], [-3.059, 0.957, 14.482], [-9.614, 0.865, 14.568], [-9.374, 3.666, 14.786], [-3.394, 3.648, 14.886], [-6.519, 2.566, 15.222], [-0.602, 4.97, 15.352], [-5.167, 5.417, 15.94], [-11.335, 2.286, 15.929], [-7.786, 5.327, 16.38], [-1.806, 2.179, 16.508], [-4.289, 2.34, 17.085], [-10.271, 5.155, 17.051], [-9.351, 2.33, 18.211], [-3.336, 5.161, 18.305], [-6.291, 0.994, 18.148], [-0.267, 3.72, 18.14], [-6.248, 3.844, 18.104], [-0.215, 0.881, 18.178], [-8.21, 5.18, 19.215], [-2.167, 2.303, 19.293], [-10.729, 5.083, 19.799], [-4.714, 2.404, 19.819], [-7.25, 2.4, 20.278], [-1.2, 5.199, 20.343], [-12.136, 2.357, 21.412], [-6.142, 5.218, 21.372], [-9.203, 0.937, 21.347], [-3.065, 3.731, 21.483], [-9.14, 3.783, 21.474], [-3.206, 0.902, 21.415], [-11.094, 5.202, 22.586], [-5.037, 2.382, 22.62]]}, "structure_relaxed_in_r2scan": {"lattice_angstrom": [[0.0, 5.667, 0.0], [-12.044, 0.0, 0.0], [-2.145, -0.266, 39.817]], "species": ["Pt", "Pt", "Pt", "Pt", "La", "La", "Pt", "Pt", "Pt", "Pt", "As", "Pt", "Al", "Al", "Al", "Pt", "Pt", "As", "As", "La", "Pt", "As", "As", "As", "Ga", "Ga", "Ga", "Al", "Al", "Al", "As", "As", "As", "Ga", "As", "Ga", "As", "Ga", "As", "Al", "Al", "Al", "As", "As", "As", "Ga", "As", "Ga", "As", "Ga", "As", "Al", "Al", "Al", "As", "As", "As", "Ga", "As", "Ga", "As", "Ga", "As", "Al", "Al", "Al", "As", "As", "As", "Ga", "As", "Ga", "As", "Ga", "As", "As", "As", "As", "Al", "Al", "Al", "Ga", "Ga", "As", "Ga", "As", "As", "As", "As", "Pt", "As", "Al", "Al", "Al", "La", "Al", "Pt", "Pt", "Pt", "Pt", "Pt", "La", "La", "Pt", "Pt", "Pt", "Pt", "Pt", "Pt", "La", "La", "Pt", "Pt", "Pt", "Pt", "Pt", "Pt", "Pt", "Pt", "Pt", "Pt", "La", "La", "Pt", "Pt", "Pt", "Pt", "Pt", "Pt"], "cartesian_positions_angstrom": [[-5.392, 2.492, -16.887], [-11.417, 5.577, -16.761], [-7.918, 2.614, -16.208], [-1.925, 5.392, -16.241], [-0.663, 2.596, -15.246], [-6.828, 5.478, -15.199], [-9.849, 4.019, -15.077], [-3.829, 4.039, -15.006], [-3.766, 1.148, -14.969], [-9.776, 1.151, -14.934], [-5.67, 2.567, -14.451], [-12.024, 5.482, -14.107], [-8.21, 2.749, -13.593], [-2.316, 5.398, -13.566], [-9.963, 5.098, -12.887], [-10.534, 2.733, -12.486], [-4.48, 5.299, -12.49], [-6.965, 4.568, -12.175], [-0.519, 4.082, -12.054], [-3.816, 2.581, -12.0], [-8.48, 0.94, -11.898], [-10.278, 1.536, -10.303], [-6.014, 1.646, -10.044], [-2.006, 1.454, -9.995], [-4.08, 5.717, -10.054], [-0.141, 5.604, -10.092], [-7.57, 5.474, -9.908], [-10.09, 2.778, -8.116], [-2.006, 2.828, -8.021], [-6.006, 2.848, -7.978], [-4.017, 4.261, -8.056], [-12.042, 4.249, -8.037], [-8.065, 4.183, -7.974], [-8.029, 0.0, -6.022], [-10.037, 1.422, -6.022], [-4.015, 0.0, -6.022], [-6.022, 1.422, -6.022], [0.0, 0.0, -6.022], [-2.007, 1.422, -6.022], [-10.037, 2.833, -4.015], [-6.022, 2.833, -4.015], [-2.007, 2.833, -4.015], [-8.029, 4.245, -4.015], [-4.015, 4.245, -4.015], [0.0, 4.245, -4.015], [-8.029, 0.0, -2.007], [-10.037, 1.422, -2.007], [-4.015, 0.0, -2.007], [-6.022, 1.422, -2.007], [0.0, 0.0, -2.007], [-2.007, 1.422, -2.007], [-10.037, 2.833, 0.0], [-6.022, 2.833, 0.0], [-2.007, 2.833, 0.0], [-8.029, 4.245, 0.0], [-4.015, 4.245, 0.0], [0.0, 4.245, 0.0], [-8.029, 0.0, 2.007], [-10.037, 1.422, 2.007], [-4.015, 0.0, 2.007], [-6.022, 1.422, 2.007], [0.0, 0.0, 2.007], [-2.007, 1.422, 2.007], [-10.037, 2.833, 4.015], [-6.022, 2.833, 4.015], [-2.007, 2.833, 4.015], [-8.029, 4.245, 4.015], [-4.015, 4.245, 4.015], [0.0, 4.245, 4.015], [-8.029, 0.0, 6.022], [-10.037, 1.422, 6.022], [-4.015, 0.0, 6.022], [-6.022, 1.422, 6.022], [0.0, 0.0, 6.022], [-2.007, 1.422, 6.022], [-8.002, 4.148, 7.903], [-3.964, 4.238, 8.025], [0.026, 4.254, 8.006], [-5.941, 2.812, 8.086], [-10.038, 2.831, 8.061], [-1.985, 2.827, 8.033], [-8.059, 5.713, 9.706], [0.018, 5.821, 9.879], [-5.855, 1.092, 9.942], [-3.627, 5.395, 10.187], [-9.96, 1.528, 10.168], [-1.958, 1.598, 10.118], [-8.127, 4.234, 11.622], [-0.333, 4.649, 12.024], [-2.882, 4.68, 12.405], [-6.268, 1.624, 12.287], [-3.88, 2.542, 12.702], [-8.919, 2.151, 12.604], [-10.107, 4.96, 12.842], [-0.635, 1.912, 12.977], [-4.937, 5.279, 13.443], [-7.344, 5.268, 13.706], [-3.182, 1.041, 14.496], [-9.625, 0.893, 14.583], [-9.414, 3.658, 14.775], [-3.436, 3.719, 14.962], [-6.571, 2.556, 15.268], [-0.636, 5.014, 15.386], [-5.243, 5.41, 15.951], [-11.36, 2.309, 15.93], [-7.844, 5.356, 16.426], [-1.844, 2.231, 16.518], [-4.32, 2.332, 17.091], [-10.318, 5.133, 17.058], [-9.388, 2.307, 18.286], [-3.373, 5.142, 18.343], [-6.311, 0.996, 18.158], [-0.272, 3.704, 18.16], [-6.265, 3.832, 18.113], [-0.256, 0.87, 18.159], [-8.225, 5.171, 19.207], [-2.189, 2.29, 19.273], [-10.731, 5.108, 19.79], [-4.711, 2.388, 19.83], [-7.22, 2.382, 20.285], [-1.19, 5.176, 20.322], [-12.143, 2.338, 21.396], [-6.141, 5.198, 21.378], [-9.191, 0.941, 21.338], [-3.052, 3.732, 21.475], [-9.115, 3.792, 21.435], [-3.155, 0.901, 21.406], [-11.063, 5.182, 22.557], [-4.987, 2.353, 22.631]]}}], "notes_on_the_results": {"notes": ["in 1 of its 2 cells the two crystals have mixed, so the interface isn't abrupt: the barrier there is that of the mixed layer found, and not of the contact's own crystal and face, and the interface energy includes the heat of that reaction, as far as this thin cell and short search let it go", "the search could add or remove atoms at the chemical potentials given, as if from a reservoir, and the interface energy includes what that gained; had the two crystals been their only source, with pure elements left over or the alloy's proportions shifted, the same cells would give 0.77 J/m², or less if those elements reacted in turn"]}, "run_times": ["structure search with the learned potential PET-MAD, 2 runs (129 to 182 atoms): 455 to 590 s each on 16 vCPUs (Intel Xeon).", "r²SCAN relaxation in our DFT code, 2 runs (129 to 182 atoms): 164 to 312 s each on 16 vCPUs (AMD EPYC, Intel Xeon).", "r²SCAN single point in our DFT code (182 atoms): 333 s on 60 vCPUs (AMD EPYC).", "r²SCAN single point in our DFT code (129 atoms): 117 s on 16 vCPUs (AMD EPYC)."]}